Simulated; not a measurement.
{"formula": "Fe3Al8", "space_group": "C2/c", "property": "magnetic ground state among collinear orders", "method": {"name": "r²SCAN", "program": "dft", "known_error": "On metals of V to Ni other than oxides and halides in our tests, it told rightly whether a magnet has a net moment or is an antiferromagnet in 82 of 96, made strong magnets' net moments 14% too large on average, and gave moments to 13 of 22 that have no magnetic order. Its competing phases and elements may have used one too. Put on one zero, their energies agreed within 0.13 meV per atom in nine of ten, but about one magnetic run in fifty ended in another state."}, "notes": ["The moments are spins alone, and a site's is that within a sphere whose radius is about 0.4 of its atom's shortest bond.", "A label such as Fe1 counts that element's sites, in the structure's order.", "r²SCAN puts the magnetic metals Cr, Fe and Co too low in energy beside many of their compounds, so one that has been made can seem unstable, most of all where that element is among its competing phases.", "r²SCAN can give a metal moments that are too large, or that the real one lacks, and can choose the wrong order."], "caution": "Some of these results are doubtful; see the notes after them.", "values": {"magnetic_order": "antiferromagnetic", "kind_of_order_is_decided_in_this_method": true, "net_moment_μB_per_formula_unit": 0.0, "site_moments_μB": {"Fe1": [1.18, -1.18], "Fe2": [1.08, -1.08], "Al1": [0.04, -0.04]}, "list_of_orders": [{"order": "the ground state's order (spins opposed in all of the Fe2–Fe2 pairs at 2.91 Å, none of the Fe1–Fe2 pairs at 3.05 Å, all at 4.01 Å and none of the Fe2–Fe2 pairs at 4.37 Å)", "energy_meV_per_magnetic_atom": -18.8}, {"order": "spins opposed in all of the Fe2–Fe2 pairs at 2.91 Å, none of the Fe1–Fe2 pairs at 3.05 Å, all at 4.01 Å and half of the Fe2–Fe2 pairs at 4.37 Å (0.7 to 1.0 μB on Fe)", "energy_meV_per_magnetic_atom": -13.8}, {"order": "spins opposed in all of the Fe2–Fe2 pairs at 2.91 Å, none of the Fe1–Fe2 pairs at 3.05 Å, all at 4.01 Å and all of the Fe2–Fe2 pairs at 4.37 Å (0.8 μB on Fe)", "energy_meV_per_magnetic_atom": -13.1}, {"order": "no moments", "energy_meV_per_magnetic_atom": 0}]}, "structure": {"cell": {"a": 11.227, "b": 6.391, "c": 8.587, "beta": 104.7}, "sites": [["Fe", "4e", 0, 0.0783, 0.25], ["Fe", "8f", 0.1758, 0.4278, 0.4248], ["Al", "8f", 0.0602, 0.4268, 0.1384], ["Al", "8f", 0.0968, 0.1292, 0.5473], ["Al", "8f", 0.1292, 0.2146, 0.894], ["Al", "8f", 0.2234, 0.1148, 0.2805]], "relaxed_in": "r²SCAN", "starting_structure": "a calculated one from the Open Quantum Materials Database"}, "ground_state": {"method": "r²SCAN", "program": "dft", "energy_above_hull_meV_per_atom": 10}, "notes_on_the_results": {"notes": ["By their coarse meshes of k-points, the list's energies can be several meV off.", "Spins are opposed in all of the Fe2–Fe2 pairs at 2.92 Å and in none of the Fe1–Fe2 pairs at 3.10 Å. The spins form (100) layers 1.6 to 1.9 Å apart, three up and three down.", "This is the lowest state found from 26 collinear starts. The list's distances and energies, per Fe, are from rougher runs with fewer k-points, on the structure relaxed from parallel spins. With the two compared states relaxed and with the full k-points, this state lies 53 meV per Fe below parallel spins. The list leaves out further states, from −12.6 up.", "This order ends lower than in the list, after a relaxation that shifts atoms by up to 0.05 Å."]}}